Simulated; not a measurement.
{"material": "amorphous SiO₂/largely crystalline HfO₂ with an oxide layer of 50% Ac and 50% Ge", "family": "dipole layers between amorphous silica and largely crystalline hafnia", "design": {"dopant": "Ge", "codopant": "Ac", "share": 50}, "added_cations_1e14_per_cm2": {"Ac": 3.63, "Ge": 3.63}, "method": "Learned potentials made this structure. NEP89 quenched the two films, and PET-MAD relaxed them, and then, with every mass set to 25 u, melted the middle of the stack at 5000 K, held it at 3200 K for 4.5 ps, cooled it to 1400 K in 9 ps and then to 100 K, and relaxed it. r²SCAN at 500 eV (PAW, Γ point, dipole correction) then relaxed it for up to 12 steps, towards 0.12 eV/Å. Atoms tagged 0 stayed where the potentials put them, and those tagged 2 moved as one body. The undoped stacks' and crystalline oxides' values were calculated beforehand in the DFT code, with the same PAW files. A threshold shift is the vacuum step of a blank, which is the same stack with a layer of HfO₂, less this stack's.", "check_against_measurements": "This method missed its check: for six elements, differences between mean shifts were 0.32 V off, where 0.25 was allowed and predicting no change gives 0.44. That supports a large change's direction, and not its size. The other quantities are unchecked. No measured shift was compared for Ac. No measured shift was compared for Ge.", "limits": "There is no silicon channel, gate metal or fixed charge, and the layer was put at the interface by hand. The potentials have no explicit long-range electrostatics. PET-MAD's energies favour large dipoles more than r²SCAN's do, so it probably exaggerates differences between layers. The slab's free faces can set its gap. The melt's height is fixed by an assumed volume for each oxide, which the added thickness mostly repeats.", "note": "This is one small glass. Its step scatters from glass to glass by 0.6 to 1.2 V, depending on the layer, so only the mean of many is a prediction. A state's shares are as the DFT code divides it among the atoms, and another division would give other shares.", "zero_of_the_shifts": "The blank only adds HfO₂ to HfO₂, which should shift nothing, yet its vacuum step lies 0.26 ± 0.05 V from that of the stack with no layer, for an unknown cause. So the zero of these shifts is unsure by about that much, and those from the blank were mostly more negative than the measured ones.", "threshold_shift_of_all_cells_V": {"mean": -0.442, "standard_error": 0.082, "cells": 124, "mean_from_the_stack_with_no_layer": -0.177}, "r2SCAN": {"vacuum_step_hafnia_less_silica_eV": -0.509, "slab_gap_eV": 3.918, "highest_filled_state_shares": {"O": 0.95, "Si": 0.01, "Hf": 0.01, "Ge": 0.02, "Ac": 0.01}, "lowest_empty_state_shares": {"O": 0.66, "Si": 0.13, "Hf": 0.04, "Ge": 0.05, "Ac": 0.13}, "threshold_shift_V": -0.72, "largest_force_left_eV_per_angstrom": 0.093, "dopants": {"Ac": {"effective_coordination_number": 5.03, "oxygen_bond_angstrom": 2.489, "share_of_its_oxygens_on_Si": 0.6, "share_of_its_oxygens_on_Hf": 0.13}, "Ge": {"effective_coordination_number": 3.93, "oxygen_bond_angstrom": 1.753, "share_of_its_oxygens_on_Si": 0.31, "share_of_its_oxygens_on_Hf": 0.44}}, "Si_O_Si_bridges": 41, "oxygens_on_one_Si": 14, "O_O_bonds": 0}, "structure_from_the_learned_potentials": {"cell_angstrom": [10.5, 10.5, 29.0], "elements": "O Si O O Si Si O O O O O Si O Si O Si O O Si O O O O Si Si O Si O Si O Si O O O Si Si O O Si O O O Si O Si O Si Si Si O O O Si Si O O O Si O O O O O O O Si O O O O O O O O O Hf Hf O O O O O O O O Hf O O O O O O O Hf O O O O O O Hf Hf O O O O Hf O Hf Hf O O O Hf Hf O O O O Hf O O O Hf O Hf O O O Hf Hf Hf O Hf O Hf O Hf Hf Hf Hf O O Hf Ge O Ac O O O Ac O O O O O O O O Ge Ge Ac O Ac O Ge", "tags": "1000001100100110001011011011110010101011100100010011000011100010000010102122111222221221122212122111122111111221111212211121222222222211112211111111111111111111111111", "positions_angstrom": [[8.965, 9.432, 9.486], [5.124, 1.172, 6.043], [5.323, 3.706, 8.381], [8.865, 1.651, 5.746], [7.66, 2.62, 6.265], [10.136, 1.412, 6.716], [6.973, 7.937, 12.259], [3.602, 0.268, 10.299], [8.237, 4.099, 6.012], [4.528, 6.225, 8.387], [0.939, 10.041, 14.071], [8.641, 9.618, 7.873], [7.549, 8.554, 5.021], [9.09, 8.101, 15.569], [9.073, 6.597, 14.994], [0.167, 6.698, 8.407], [8.772, 8.165, 7.171], [3.753, 8.69, 8.848], [2.74, 9.967, 9.234], [9.89, 0.076, 7.594], [9.511, 4.038, 9.969], [3.679, 2.521, 11.429], [0.75, 8.021, 7.611], [9.238, 5.486, 10.736], [9.92, 10.218, 13.487], [2.434, 0.303, 7.907], [6.486, 7.101, 10.995], [7.651, 5.937, 10.635], [2.581, 3.565, 10.886], [3.302, 4.6, 9.824], [5.025, 7.752, 8.431], [9.002, 6.321, 5.202], [5.871, 1.77, 10.097], [10.246, 2.674, 7.744], [10.189, 10.211, 10.298], [6.013, 2.256, 8.578], [9.984, 9.921, 11.881], [3.163, 4.462, 6.984], [10.373, 2.762, 9.419], [2.09, 4.595, 12.054], [5.064, 6.411, 11.468], [3.552, 1.296, 5.663], [1.809, 5.321, 6.681], [8.955, 9.11, 14.239], [9.44, 5.14, 6.231], [1.423, 5.681, 8.234], [2.34, 0.419, 6.297], [3.289, 4.171, 16.417], [8.935, 7.883, 5.562], [7.305, 10.165, 7.148], [1.25, 9.639, 9.931], [3.826, 2.909, 15.575], [4.047, 4.688, 8.376], [1.264, 8.144, 6.062], [5.156, 1.198, 7.681], [0.493, 4.634, 5.961], [6.166, 7.895, 9.576], [4.657, 1.231, 11.095], [9.971, 1.306, 10.038], [9.471, 5.82, 7.708], [0.996, 1.225, 5.891], [10.416, 8.448, 5.158], [9.561, 5.401, 12.303], [2.024, 6.709, 5.815], [6.22, 2.295, 5.553], [6.49, 9.203, 6.1], [7.465, 2.416, 7.869], [5.609, 8.139, 6.956], [10.264, 6.65, 9.997], [2.268, 9.375, 5.774], [1.398, 2.915, 9.986], [5.518, 10.246, 5.365], [4.566, 5.01, 23.929], [3.214, 1.685, 19.886], [7.05, 10.259, 22.161], [8.525, 3.26, 23.548], [9.609, 6.698, 19.847], [3.452, 3.957, 18.022], [4.8, 1.164, 17.754], [1.8, 3.256, 22.162], [4.568, 8.508, 23.925], [7.047, 3.261, 22.166], [9.773, 3.268, 21.961], [4.568, 1.509, 23.926], [3.186, 4.948, 20.22], [5.935, 5.01, 22.456], [4.526, 10.262, 21.969], [5.915, 3.33, 18.371], [8.444, 3.328, 18.058], [1.8, 6.756, 22.165], [2.126, 1.504, 23.976], [9.82, 1.512, 23.914], [0.806, 3.15, 18.602], [0.687, 5.007, 22.447], [0.305, 10.182, 18.29], [7.38, 8.511, 23.977], [2.125, 5.004, 23.977], [0.381, 1.385, 20.365], [5.415, 8.469, 20.136], [5.734, 1.61, 20.331], [1.69, 1.222, 18.672], [0.69, 8.506, 22.445], [4.522, 6.762, 21.97], [5.778, 5.138, 20.157], [8.382, 8.579, 19.899], [1.728, 4.662, 16.424], [7.0, 1.666, 18.022], [2.584, 8.628, 16.326], [7.044, 8.326, 18.418], [0.69, 1.506, 22.444], [7.381, 1.509, 23.976], [6.503, 10.216, 18.559], [0.133, 8.322, 16.107], [9.632, 10.181, 19.926], [4.449, 3.292, 19.804], [2.126, 8.508, 23.976], [2.839, 6.957, 18.686], [7.049, 6.759, 22.166], [1.803, 10.257, 22.159], [1.729, 5.068, 18.71], [1.825, 7.38, 13.731], [7.939, 8.615, 16.587], [9.819, 5.012, 23.922], [9.634, 3.138, 19.767], [9.82, 8.508, 23.917], [8.526, 6.758, 23.549], [4.52, 3.265, 21.971], [9.773, 6.761, 21.96], [7.378, 5.009, 23.979], [3.271, 3.256, 23.555], [8.526, 10.258, 23.546], [5.938, 1.509, 22.454], [9.776, 10.26, 21.96], [3.273, 10.256, 23.552], [0.45, 8.433, 20.26], [7.242, 4.859, 18.457], [2.844, 9.798, 18.976], [4.39, 6.629, 19.879], [3.272, 6.756, 23.555], [5.938, 8.51, 22.454], [4.653, 10.499, 19.64], [9.32, 3.688, 14.939], [0.465, 5.056, 20.318], [1.528, 8.444, 18.092], [5.478, 6.352, 16.253], [5.51, 6.926, 17.972], [2.818, 6.776, 11.521], [8.484, 1.311, 19.486], [4.021, 5.507, 15.84], [5.29, 0.43, 12.281], [0.511, 5.113, 14.36], [8.514, 4.865, 20.079], [0.405, 6.639, 18.268], [7.557, 1.43, 16.099], [6.782, 5.188, 16.369], [5.81, 7.363, 14.897], [4.507, 0.112, 15.147], [2.198, 1.158, 16.778], [6.996, 3.055, 13.768], [1.541, 8.628, 14.958], [8.236, 2.333, 14.726], [6.235, 9.659, 13.971], [8.198, 6.648, 18.357], [7.316, 5.398, 13.789], [9.188, 1.124, 13.767], [3.858, 1.234, 16.244]]}, "structure_after_r2SCAN": {"cell_angstrom": [10.5, 10.5, 29.0], "elements": "O Si O O Si Si O O O O O Si O Si O Si O O Si O O O O Si Si O Si O Si O Si O O O Si Si O O Si O O O Si O Si O Si Si Si O O O Si Si O O O Si O O O O O O O Si O O O O O O O O O Hf Hf O O O O O O O O Hf O O O O O O O Hf O O O O O O Hf Hf O O O O Hf O Hf Hf O O O Hf Hf O O O O Hf O O O Hf O Hf O O O Hf Hf Hf O Hf O Hf O Hf Hf Hf Hf O O Hf Ge O Ac O O O Ac O O O O O O O O Ge Ge Ac O Ac O Ge", "tags": "1000001100100110001011011011110010101011100100010011000011100010000010102122111222221221122212122111122111111221111212211121222222222211112211111111111111111111111111", "positions_angstrom": [[8.97, 9.417, 9.466], [5.124, 1.172, 6.043], [5.323, 3.706, 8.381], [8.865, 1.651, 5.746], [7.66, 2.62, 6.265], [10.136, 1.412, 6.716], [7.207, 7.933, 12.074], [3.593, 0.319, 10.249], [8.237, 4.099, 6.012], [4.528, 6.225, 8.387], [1.187, 9.988, 13.917], [8.641, 9.618, 7.873], [7.549, 8.554, 5.021], [9.273, 7.992, 15.319], [9.112, 6.531, 14.711], [0.167, 6.698, 8.407], [8.772, 8.165, 7.171], [3.753, 8.69, 8.848], [2.754, 9.972, 9.225], [9.89, 0.076, 7.594], [9.585, 4.016, 9.897], [3.74, 2.509, 11.44], [0.75, 8.021, 7.611], [9.288, 5.459, 10.638], [10.164, 10.188, 13.365], [2.434, 0.303, 7.907], [6.618, 7.074, 10.889], [7.723, 5.891, 10.444], [2.612, 3.511, 10.882], [3.313, 4.558, 9.807], [5.025, 7.752, 8.431], [9.002, 6.321, 5.202], [5.9, 1.771, 10.085], [10.246, 2.674, 7.744], [10.233, 10.176, 10.237], [6.013, 2.256, 8.578], [10.116, 9.822, 11.789], [3.163, 4.462, 6.984], [10.427, 2.724, 9.408], [2.105, 4.547, 12.015], [5.266, 6.314, 11.419], [3.552, 1.296, 5.663], [1.809, 5.321, 6.681], [9.186, 9.11, 14.1], [9.44, 5.14, 6.231], [1.423, 5.681, 8.234], [2.34, 0.419, 6.297], [3.529, 3.957, 16.003], [8.935, 7.883, 5.562], [7.305, 10.165, 7.148], [1.274, 9.6, 9.855], [4.062, 2.68, 15.187], [4.047, 4.688, 8.376], [1.264, 8.144, 6.062], [5.156, 1.198, 7.681], [0.493, 4.634, 5.961], [6.201, 7.904, 9.516], [4.694, 1.207, 11.077], [9.998, 1.274, 10.007], [9.471, 5.82, 7.708], [0.996, 1.225, 5.891], [10.416, 8.448, 5.158], [9.582, 5.318, 12.189], [2.024, 6.709, 5.815], [6.22, 2.295, 5.553], [6.49, 9.203, 6.1], [7.465, 2.416, 7.869], [5.609, 8.139, 6.956], [10.296, 6.662, 9.98], [2.268, 9.375, 5.774], [1.46, 2.841, 9.953], [5.518, 10.246, 5.365], [4.825, 4.74, 23.502], [3.44, 1.439, 19.51], [7.31, 9.988, 21.734], [8.784, 2.989, 23.121], [9.815, 6.412, 19.431], [3.777, 3.804, 17.608], [4.971, 0.942, 17.387], [2.06, 2.985, 21.736], [4.827, 8.237, 23.499], [7.307, 2.99, 21.739], [10.032, 2.997, 21.534], [4.828, 1.238, 23.499], [3.421, 4.654, 19.837], [6.195, 4.74, 22.029], [4.785, 9.991, 21.542], [6.168, 3.051, 17.972], [8.683, 3.035, 17.638], [2.06, 6.485, 21.738], [2.385, 1.233, 23.549], [10.08, 1.241, 23.488], [1.05, 2.885, 18.212], [0.946, 4.736, 22.021], [0.518, 9.93, 17.896], [7.639, 8.24, 23.55], [2.384, 4.733, 23.551], [0.601, 1.116, 19.953], [5.656, 8.193, 19.777], [5.98, 1.345, 19.908], [1.923, 0.94, 18.295], [0.949, 8.235, 22.018], [4.781, 6.491, 21.543], [6.023, 4.868, 19.73], [8.611, 8.311, 19.539], [1.965, 4.413, 16.107], [7.195, 1.38, 17.638], [2.811, 8.411, 16.081], [7.22, 8.068, 18.109], [0.95, 1.235, 22.018], [7.64, 1.238, 23.549], [6.663, 9.954, 18.168], [0.347, 8.089, 15.817], [9.836, 9.924, 19.512], [4.686, 3.02, 19.379], [2.385, 8.237, 23.549], [3.018, 6.695, 18.362], [7.309, 6.488, 21.739], [2.062, 9.986, 21.733], [1.969, 4.801, 18.303], [1.975, 7.31, 13.491], [8.17, 8.518, 16.372], [10.078, 4.741, 23.495], [9.877, 2.868, 19.338], [10.08, 8.237, 23.49], [8.786, 6.487, 23.122], [4.78, 2.994, 21.544], [10.032, 6.49, 21.534], [7.638, 4.738, 23.552], [3.53, 2.984, 23.128], [8.786, 9.987, 23.119], [6.197, 1.238, 22.027], [10.036, 9.989, 21.534], [3.532, 9.985, 23.125], [0.691, 8.161, 19.834], [7.478, 4.565, 18.014], [3.049, 9.558, 18.628], [4.605, 6.336, 19.484], [3.532, 6.485, 23.128], [6.198, 8.239, 22.027], [4.859, 10.236, 19.261], [9.306, 3.655, 14.762], [0.699, 4.789, 19.91], [1.712, 8.172, 17.79], [5.596, 6.192, 15.912], [5.631, 6.744, 17.614], [2.988, 6.723, 11.396], [8.703, 1.034, 19.084], [4.209, 5.296, 15.359], [5.335, 0.298, 12.163], [0.569, 5.059, 14.199], [8.759, 4.586, 19.65], [0.591, 6.34, 17.855], [7.665, 1.185, 15.687], [6.871, 4.984, 16.027], [5.99, 7.276, 14.656], [4.528, -0.196, 14.828], [2.357, 1.001, 16.399], [7.152, 2.806, 13.365], [1.765, 8.536, 14.73], [8.382, 2.227, 14.416], [6.51, 9.612, 13.814], [8.359, 6.393, 17.984], [7.373, 5.215, 13.481], [9.545, 1.146, 13.569], [4.017, 1.02, 15.874]]}, "run_times": ["melt and quench of 2 cells with the learned potential PET-MAD, 64 runs (166 atoms): 2,563 to 6,130 s each on 4 vCPUs (AMD EPYC, Intel Xeon).", "r²SCAN relaxation, 128 runs (166 atoms): 280 to 3,673 s each on 16 vCPUs (AMD EPYC, Intel Xeon).", "HSE06 single point, 4 runs (166 atoms): 729 to 1,142 s each on 16 vCPUs (AMD EPYC)."]}